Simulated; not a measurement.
{"property": "capture of carriers at a defect's level", "host": "monoclinic ZrO₂", "formula": "ZrO2", "space_group": "P2_1/c", "defect": "Ir on a site of Zr", "symbol": "Ir_Zr", "level": "(-2/-3)", "series": ["Capture at the levels of Ir_Zr in monoclinic ZrO₂", "Capture at the (-2/-3) level of Ir_Zr in monoclinic ZrO₂, alone and with a neighbouring defect", "Capture at the (-2/-3) level of defects on a site of Zr in monoclinic ZrO₂", "Capture at the (-2/-3) level of Ir on a cation's site, in several hosts"], "method": "Every value is calculated by DFT, and not measured, in our plane-wave PAW DFT code. Each is under its method's name: the screened hybrid HSE06; DD-r²SCAN, which is r²SCAN with a share of 1/ε∞ = 0.206 of unscreened exact exchange; the middle-range hybrid HISS; or plain r²SCAN, whose gap is too narrow. The cell has 144 sites, on r²SCAN's lattice, with one mean-value k-point and smooth cutoffs centred on 510 eV (HSE06 and HISS) and 570 eV (DD-r²SCAN and r²SCAN). Each charge's start came from a search of many sites, shapes and spins in r²SCAN and HSE06. HSE06 relaxed those starts. To find two states that a downhill path joins, one charge's structure is then given the other charge and relaxed. Each method relaxed both states at those spins, and followed each along the line through the minima, with closed shells kept unpolarised. Lower electronic states were searched for at both minima's structures, and not at the other points. The points take a looser SCF tolerance than the default, which moved a test's energy by under 0.2 meV. Where the carrier leaves its orbital on the defect, the difference of the two curves is extended as a straight line. Levels have Kumagai and Oba's correction (Phys. Rev. B 89, 195205), and count from that method's own band edges. The ions beyond the cell are added, as a second vibration that a point charge displaces, to the relaxation energies, Huang–Rhys factors, light, barriers and cross-sections. Cross-sections follow Alkauskas, Yan and Van de Walle (Phys. Rev. B 90, 075202), on each method's anharmonic curves. All take HSE06's electron–phonon coupling with the bands within 26 meV of the edge, uncorrected for the cell's charge, and a point charge's Sommerfeld factor at HSE06's harmonic mean mass. That analysis is by our own code. There is no spin–orbit coupling, dispersion term, vibrational entropy or narrowing of the gap by vibrations.", "lab_check": {"result": "This kind missed most of the marks that were set before it was compared with measurements. Only its levels passed. The figures are HSE06's, mostly for Si, Ge and GaN, and no gate oxide or silicon nitride was checked.", "levels": "Passed in HSE06 and DD-r²SCAN, and missed in the other two. 55 of 57 were found, and missed by 0.13 eV on average (10% of the gap), and by up to 0.67. DD-r²SCAN's missed by 0.13, HISS's by 0.18 and r²SCAN's by 0.28. Differences within a host missed by 0.14 eV, which is 90% of their mean size, though those over 0.2 eV had the right sign in 93% of pairs. The only three in oxides (Ga₂O₃ and ZnO) were all about 0.4 eV too shallow (34 to 71% of their depth). HSE06's gaps of GaN and AlN are 8% too narrow, and the other hybrids' 5 to 16% too wide. Oxides' gaps may be further off.", "relaxation_energies": "Missed. 20 were too large by 0.17 eV on average (53% of the measured mean), as an offset and not a factor, and the other hybrids' were larger still. In GaN about 0.07 eV of that comes from how the measured ones are defined. Changes within a host were good to 28%, and those over 0.1 eV had the right sign in 96% of pairs. Ten phonon energies were 37% too low, largely as they leave out the ions beyond the cell.", "light": "Missed. All 16 energies were too low, by 0.45 eV on average (17%; DD-r²SCAN's missed by 12% and HISS's by 11%) and by up to 1.3 in ZnO, though changes over 0.2 eV within a host all had the right sign. Ten widths in GaN were within 11% on average, but their order was unreliable.", "cross_sections": "Missed badly. 30 of 44 got a value. The 16 that release under three times their relaxation energy were off by a median factor of 10, and by up to 10⁵. The other 14 were off by a median factor of about 6,000, and by up to 10¹⁰ or more, nearly all too low, as were all 7 at attractive centres.", "barriers": "Missed. The cross-sections' own had a value for only 11, which missed by 0.02 eV on average, or as much as their size. Of the 16 classical barriers on the curves, 8 were under 0.1 eV, and the rest were 0.12 to 2.3 eV. So a high barrier or a small cross-section here doesn't show that the real capture is slow."}, "known_error": "A random sample, of 69 levels of 25 defects, was repeated in HSE06 in a cell about twice as large, at one k-point. In gaps over 2 eV the levels moved by 0.3% of the gap on average, the relaxation energies by 1.5% of their mean and the barriers by 5% of theirs. In narrower gaps those were 1.3%, 7% and 27%, the last mostly in a few cases. Cross-sections typically moved under twofold, but at worst by over 10⁵ (in Ge). By the later, fuller set of those repeats, about one in nine distances between the minima, and one in seven Huang–Rhys factors, moved by 10% or more. Searching 26 crossings in all coordinates changed their barriers by about 20% of their mean, and lowered 5 by over 0.1 eV. In a small cell, VASP's HSE06 repeated 172 sums of the two relaxation energies to 0.3% of their mean in the wider gaps, and to 0.5% in the narrower. In one more it ended in another electronic state, and was 55% higher. A barrier that rests on an extended curve is rough. Searching 47 defects again, with three times the random moves, found a state that was over 0.1 eV lower at 5 of their 154 stable charges (3%), all in oxides.", "definitions": "Q is the mass-weighted distance along the straight line from the higher charge's minimum (x = 0) to the lower's (x = 1). A charge's relaxation energy is its energy at the other's structure above its own minimum. Its phonon energy is from the cell's curvature along Q about that minimum, and its Huang–Rhys factor counts the phonons in its relaxation. A barrier on the curves is the least classical energy at which the two states meet, with the carrier at its band's edge. Tunnelling or a crossing off the line can make a real activation energy far lower, and a repulsive centre's field adds to it. Marcus's is (released − λ)²/4λ, for the mean relaxation energy λ, where the two are within twofold. A capture is inverted if it releases more than the final charge's relaxation energy. Light's energies are vertical ones, between the level and that band's edge. They're given where they lie in the gap and both charges keep the carrier on the defect, and don't show that it glows. A width is at half height, for a Gaussian. It takes one vibration along the line for all those in the cell, and so is narrower than they would give wherever soft and stiff ones both take part. A cross-section is for direct capture by many phonons alone, into one final structure, and is the coefficient over √(3kT/m), with the density-of-states mass. It leaves out capture through excited or hydrogen-like states, other vibrations, Auger capture and light, so a real one can be far larger. The carrier is taken to be in its band, though many oxides trap holes by themselves. A host's atom between the sites, with an empty site beside it, has sometimes just swung aside by about 1 Å, with its bonds whole. A small v is a vacancy.", "notes_with_values_in_HSE06_unless_they_name_another_method": ["In this host HSE06 traps a hole with no defect, about 0.18 eV from its band's edge. So a defect binds one only by as much as its level is deeper than that.", "Some of these results are doubtful; see the notes after them."], "band_gap_eV": {"HSE06": 5.29, "DD-r²SCAN": 6.01, "HISS": 6.14, "r²SCAN": 4.15}, "level_above_valence_band_eV": {"HSE06": 3.92, "DD-r²SCAN": 4.4, "HISS": 4.77, "r²SCAN": 3.12}, "distance_between_the_minima_u½Å": {"HSE06": 2.32, "DD-r²SCAN": 2.63, "HISS": 3.04, "r²SCAN": 1.88}, "longest_move_of_an_atom_Å": {"HSE06": 0.12, "DD-r²SCAN": 0.14, "HISS": 0.17, "r²SCAN": 0.08}, "part_of_each_relaxation_energy_from_ions_beyond_the_cell_eV": 0.27, "states": [{"charge": -2, "net_spin_μB": 1, "structure_in_HSE06": "One Ir lies 0.84 Å from a 7-fold site of Zr, with 4 O at 1.93 to 2.07 Å and 1 Zr at 2.83 Å.", "relaxation_energy_eV": {"HSE06": 0.86, "DD-r²SCAN": 0.89, "HISS": 0.97, "r²SCAN": 0.77}, "phonon_energy_meV": {"HSE06": 29, "DD-r²SCAN": 26, "HISS": 24, "r²SCAN": 33}, "Huang_Rhys_factor": {"HSE06": 24.0, "DD-r²SCAN": 27.0, "HISS": 32.0, "r²SCAN": 18.0}}, {"charge": -3, "net_spin_μB": 0, "structure_in_HSE06": "One Ir lies 0.95 Å from a 7-fold site of Zr, with 4 O at 1.99 to 2.08 Å and 1 Zr at 2.68 Å.", "relaxation_energy_eV": {"HSE06": 0.89, "DD-r²SCAN": 0.97, "HISS": 1.09, "r²SCAN": 0.75}, "phonon_energy_meV": {"HSE06": 32, "DD-r²SCAN": 31, "HISS": 29, "r²SCAN": 35}, "Huang_Rhys_factor": {"HSE06": 22.0, "DD-r²SCAN": 26.0, "HISS": 31.0, "r²SCAN": 17.0}}], "electron_capture": {"reaction": "Ir_Zr(-2) + e⁻ → Ir_Zr(-3)", "centre": "repulsive", "energy_released_eV": {"HSE06": 1.37, "DD-r²SCAN": 1.61, "HISS": 1.37, "r²SCAN": 1.03}, "barrier_on_the_curves_eV": {"HSE06": 0.06, "HISS": 0.02, "r²SCAN": 0.03}, "Marcus's_barrier_eV": {"HSE06": 0.07, "DD-r²SCAN": 0.12, "HISS": 0.03, "r²SCAN": 0.02}, "emitted_light_eV": {"HSE06": 0.48, "DD-r²SCAN": 0.64, "HISS": 0.27, "r²SCAN": 0.28}, "its_width_at_0_K_eV": {"DD-r²SCAN": 0.49}, "absorbed_light_that_frees_the_carrier_eV": {"HSE06": 2.23, "DD-r²SCAN": 2.5, "HISS": 2.33, "r²SCAN": 1.8}, "direct_multiphonon_cross_section_at_300_K_cm²": {"HSE06": 2.8e-19, "DD-r²SCAN": 1.3e-19, "HISS": 1.3e-18, "r²SCAN": 4.9e-19}, "its_range_among_the_hybrids_in_decades": 1.0, "in_HSE06": {"coupling_eV_per_u½Å": 0.014, "coupling_taken_at": "Ir_Zr(-3)", "Sommerfeld_factor_at_300_K": 0.00028, "coefficient_at_300_K_cm³_per_s": 1.9e-12, "cross_section_cm²": {"150 K": 1.5e-20, "450 K": 1.2e-18}, "its_activation_energy_near_300_K_eV": 0.1}}, "hole_capture": {"reaction": "Ir_Zr(-3) + h⁺ → Ir_Zr(-2)", "centre": "attractive", "energy_released_eV": {"HSE06": 3.92, "DD-r²SCAN": 4.4, "HISS": 4.77, "r²SCAN": 3.12}, "barrier_rests_on_an_extended_curve_in": "HSE06, DD-r²SCAN, HISS and r²SCAN", "barrier_on_the_curves_eV": {"HSE06": "over 2.5", "DD-r²SCAN": "over 2.5", "HISS": "over 2.5"}, "Marcus's_barrier_eV": {"HSE06": "over 2.5", "DD-r²SCAN": "over 2.5", "HISS": "over 2.5", "r²SCAN": 1.83}, "emitted_light_eV": {"HSE06": 3.06, "DD-r²SCAN": 3.51, "HISS": 3.8, "r²SCAN": 2.35}, "its_width_at_0_K_eV": {"HSE06": 0.48, "DD-r²SCAN": 0.47, "HISS": 0.47, "r²SCAN": 0.48}, "absorbed_light_that_frees_the_carrier_eV": {"HSE06": 4.81, "DD-r²SCAN": 5.37, "HISS": 5.86, "r²SCAN": 3.87}, "doubts_on_the_cross_section": "In HSE06 the capture releases over three times its relaxation energy, where one vibration gives far too little, and other routes usually take over. An attractive centre often captures much faster through its hydrogen-like states.", "direct_multiphonon_cross_section_at_300_K_cm²": {"HSE06": "under 1e-24", "DD-r²SCAN": "under 1e-24", "HISS": "under 1e-24", "r²SCAN": "under 1e-24"}, "in_HSE06": {"coupling_eV_per_u½Å": 0.0007, "coupling_taken_at": "Ir_Zr(-2)", "Sommerfeld_factor_at_300_K": 39.0}}, "agreement_between_methods": {"the_level_lies": {"in the gap's upper half": "HSE06, DD-r²SCAN, HISS and r²SCAN"}, "the_lower_barrier_on_the_curves_is": {"the electron's": "HSE06, DD-r²SCAN, HISS and r²SCAN"}, "the_electron's_capture_is": {"inverted": "HSE06, DD-r²SCAN, HISS and r²SCAN"}, "the_hole's_capture_is": {"inverted": "HSE06, DD-r²SCAN, HISS and r²SCAN"}, "range_of_λ_among_the_hybrids_as_percent_of_its_mean": 16}, "atoms_in_HSE06": {"orbital_that_takes_the_carrier": "By Löwdin's projections at x = 0.5 and one k-point, which can make like atoms differ, it has 80% on Ir1 (mostly d) and 6% on O1 (mostly p), and 0% on the half of the atoms that is furthest from the defect.", "bonds_and_near_distances_that_change_most_Å_from_-2_to_-3": ["Zr1–Ir1 2.835 → 2.677", "Zr1–O5 2.176 → 2.265", "O1–Ir1 1.929 → 1.994", "O2–Zr3 2.201 → 2.150", "O4–Zr4 2.205 → 2.153", "Zr2–O2 2.279 → 2.228"], "columns": "atom | place at x = 0, in Å from the defect's middle | move to x = 1, in Å | moments at x = 0 and 1, in μB | Bader charges likewise", "nearest_atoms": ["Ir1 | 0.00 0.00 0.00 | 0.02 -0.01 0.12 | 0.82 0.00 | 1.06 0.64", "O1 | -0.94 -1.68 -0.14 | 0.02 -0.06 -0.06 | 0.09 0.00 | -1.22 -1.23", "O2 | 0.97 1.61 0.64 | 0.04 0.07 0.02 | 0.05 0.00 | -1.30 -1.31", "O3 | -1.52 0.99 -0.96 | 0.00 -0.02 0.06 | 0.00 0.00 | -1.25 -1.27", "O4 | 1.50 -1.11 0.88 | 0.06 -0.03 0.00 | 0.00 0.00 | -1.30 -1.29", "Zr1 | -0.20 -2.18 1.80 | -0.03 0.06 -0.06 | 0.00 0.00 | 2.68 2.61", "Zr2 | 2.07 0.43 2.26 | -0.06 -0.01 -0.05 | 0.00 0.00 | 2.71 2.66", "Zr3 | -0.17 3.06 1.85 | 0.00 -0.02 -0.01 | 0.01 0.00 | 2.72 2.72", "Zr4 | 2.47 -2.59 -0.44 | -0.01 0.00 -0.01 | 0.00 0.00 | 2.73 2.73", "O5 | 0.51 -3.67 3.22 | 0.01 0.01 0.00 | 0.00 0.00 | -1.40 -1.40"]}, "curves_in_HSE06": {"columns": "x | Q in u½Å | the cell's energy in eV above its own minimum, of Ir_Zr(-2) | of Ir_Zr(-3). Brackets mark a point that the curve leaves out, as one charge's electrons are changing their state there or before it, and a dash one that wasn't obtained.", "points": ["-2.24 | -5.20 | 2.597 | –", "-1.64 | -3.81 | 1.399 | (3.568)", "-1.08 | -2.50 | 0.600 | 2.393", "-0.50 | -1.17 | 0.132 | 1.341", "0.00 | 0.00 | 0.000 | 0.624", "0.25 | 0.58 | 0.034 | 0.359", "0.50 | 1.16 | 0.140 | 0.163", "0.75 | 1.74 | 0.324 | 0.042", "1.00 | 2.32 | 0.589 | 0.000", "1.46 | 3.39 | 1.294 | 0.149", "1.92 | 4.45 | (2.278) | 0.612", "2.37 | 5.51 | – | 1.410", "2.84 | 6.60 | – | 2.609"]}, "host_crystal": {"primitive_cell_Å": ["5.1534 0.0000 -0.0098", "0.0000 5.2249 0.0000", "-0.8617 0.0000 5.2606"], "supercell_matrix": [[-1, -2, -1], [1, -2, 1], [-2, 1, 1]], "nearest_image_Å": 12.5, "means_over_directions_in_r²SCAN": {"optical_permittivity": 4.86, "static_permittivity": 20.1, "mean_longitudinal_optical_phonon_meV": 87}, "masses_of_one_band_and_valley_in_HSE06": {"electron": {"density_of_states": 3.1, "harmonic_mean": 1.4}, "hole": {"density_of_states": 3.3, "harmonic_mean": 2.6}}}, "notes_on_the_results": {"notes_with_values_in_HSE06_unless_they_name_another_method": ["Ir_Zr(-2) is never the lowest charge (a negative U), by at least 0.29 eV: -1 and -3 are equal at 4.21 eV from the valence band's edge.", "When the lowest Ir_Zr(-3) was given a hole, it relaxed to a state 0.12 eV above the lowest Ir_Zr(-2)."]}, "run_times": ["HSE06 relaxation and search for lower electronic states in our DFT code, 4 runs (144 atoms): 24 to 42 s each on one H100.", "HSE06 in our DFT code: both charges' relaxations, the points of both curves, and the searches for lower electronic states (144 atoms): 217 s on one H100.", "HSE06 relaxation of the perfect supercell, and band edges in the primitive cell, in our DFT code (144 atoms): 16 s on one H200.", "HSE06 electron–phonon couplings with the band edges in our DFT code (144 atoms): 146 s on one H100.", "DD-r²SCAN in our DFT code: both charges' relaxations, the points of both curves, and the searches for lower electronic states (144 atoms): 309 s on one H100.", "DD-r²SCAN relaxation of the perfect supercell, and band edges in the primitive cell, in our DFT code (144 atoms): 15 s on one H200.", "HISS in our DFT code: both charges' relaxations, the points of both curves, and the searches for lower electronic states (144 atoms): 290 s on one H100.", "HISS relaxation of the perfect supercell, and band edges in the primitive cell, in our DFT code (144 atoms): 33 s on one H200.", "r²SCAN in our DFT code: both charges' relaxations, the points of both curves, and the searches for lower electronic states (144 atoms): 1,096 s on 32 vCPUs (AMD EPYC 9755).", "r²SCAN relaxation of the perfect supercell, and band edges in the primitive cell, in our DFT code (144 atoms): 18 s on 32 vCPUs (Intel Xeon)."]}